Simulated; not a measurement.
{"formula": "La2CrPt3As4", "space_group": "P-4m2", "property": "electric field gradients and quadrupole couplings", "method": {"name": "r²SCAN", "program": "dft", "known_error": "In our tests on 74 crystals, none a known magnet or with a U, 83 quadrupole couplings lay typically 10% from the measured ones, but small ones can be far off, and in four salts with nearly degenerate d orbitals Fe's Mössbauer splittings were mostly 1.6 to 3 times too large."}, "notes": ["The gradients are for atoms at rest. Vzz is the tensor's principal value of largest size. A coupling is the size of eQVzz/h, for the isotope's tabulated quadrupole moment Q (Stone, IAEA, INDC(NDS)-0833, 2021). A site's number counts its element's sites in the structure's order.", "Spin–orbit coupling is left out, which can move the gradients at and beside Pt. In our tests it moved some heavy elements' by next to nothing, and Bi's in Bi₂Se₃ by over half.", "The gradients are those of the magnetic state, whose order, uneven filling of the orbitals or slight distortion can give a site a gradient or an asymmetry that the structure's symmetry forbids. Where it makes a site's atoms differ, the largest is given. An NQR line leaves out the hyperfine field of that order, which would split it.", "The remaining notes are on the crystal's structure and ground state.", "r²SCAN puts the magnetic metals Cr, Fe and Co too low in energy beside many of their compounds, so one that has been made can seem unstable, most of all where that element is among its competing phases.", "r²SCAN can give a metal moments that are too large, or that the real one lacks, and can choose the wrong order."], "caution": "Some of these results are doubtful; see the notes after them.", "structure": {"cell": {"a": 4.458, "c": 10.004}, "sites": [["La", "2g", 0, 0.5, 0.2547], ["Cr", "1a", 0, 0, 0], ["Pt", "1b", 0.5, 0.5, 0], ["Pt", "2g", 0, 0.5, 0.6158], ["As", "1c", 0.5, 0.5, 0.5], ["As", "1d", 0, 0, 0.5], ["As", "2g", 0, 0.5, 0.8676]], "relaxed_in": "r²SCAN", "starting_structure": "a calculated one from the Alexandria database"}, "values": {"sites": {"La": {"Vzz_1e21_V_per_m2": 1.23, "asymmetry": 0.03, "isotope": "139La", "quadrupole_coupling_size_MHz": 6.13, "highest_NQR_line_MHz": 1.31}, "Cr": {"Vzz_1e21_V_per_m2": 0.52, "asymmetry": 0.0, "isotope": "53Cr", "quadrupole_coupling_size_MHz": 1.87, "highest_NQR_line_MHz": 0.936}, "Pt1": {"Vzz_1e21_V_per_m2": null}, "Pt2": {"Vzz_1e21_V_per_m2": null}, "As1": {"Vzz_1e21_V_per_m2": -6.41, "asymmetry": 0.0, "Vzz_axis": "along c", "isotope": "75As", "quadrupole_coupling_size_MHz": 48.2, "highest_NQR_line_MHz": 24.1}, "As2": {"Vzz_1e21_V_per_m2": -7.53, "asymmetry": 0.0, "Vzz_axis": "along c", "isotope": "75As", "quadrupole_coupling_size_MHz": 56.7, "highest_NQR_line_MHz": 28.3}, "As3": {"Vzz_1e21_V_per_m2": -10.0, "asymmetry": 0.09, "Vzz_axis": "at right angles to c", "isotope": "75As", "quadrupole_coupling_size_MHz": 75.6, "highest_NQR_line_MHz": 37.8}}}, "ground_state": {"method": "r²SCAN", "program": "dft", "energy_above_hull_meV_per_atom": 103, "magnetic_order": "antiferromagnetic", "kind_of_order_is_decided_in_this_method": false}, "notes_on_the_results": {"notes": ["In 10²¹ V/m², Vzz comes out as +1.23 (asymmetry 0.00) at Pt1 and −2.94 (asymmetry 0.23) at Pt2. That isn't given as a value, since it's what is left of large parts that cancel, on which our codes have disagreed.", "By Löwdin's projections, As1's p orbital along the axis of Vzz holds 1.26 electrons, and the two across it 1.14 each on average; As2's p orbital along the axis of Vzz holds 1.26 electrons, and the two across it 1.13 each on average; As3's p orbital along the axis of Vzz holds 1.35 electrons, and the two across it 1.24 each on average. These counts move charge from anions to cations, so they compare only between sites with like neighbours, and to about 0.03 electron. In our tests an imbalance of under 0.2 electron followed the gradient poorly.", "At La and Cr, a coarser mesh of k-points may change the gradient by up to a quarter, or by 0.04 × 10²¹ V/m² where it is small.", "The remaining notes are on the crystal's structure and ground state.", "The magnetic order is undecided, since the lowest states are too close to rank with confidence."]}, "run_times": {"this_property": ["r²SCAN single point with electric field gradients, 2 runs (20 atoms, spin-polarised): 71 s (256 k-points) and 2.5 min (484 k-points) on 16 vCPUs (Intel Xeon).", "r²SCAN single point (20 atoms, 256 k-points, spin-polarised): 1.8 min on 16 vCPUs (Intel Xeon).", "Together these used 88 vCPU-minutes."]}}